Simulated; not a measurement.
{"formula": "Sc2PtZn3", "space_group": "Fmmm", "property": "orbital make-up of the electronic states", "method": {"name": "r²SCAN, with Löwdin's projections of the states", "program": "our DFT code", "known_error": "In our tests on 61 crystals, our DFT code and VASP agreed within 0.05 eV on a centre and 1 point on a share nine times in ten, but another choice of orbitals often changes a share by 10 to 60% of itself, and typically moves a centre by 0.1 eV, or by 0.3 for an early metal's d and 0.7 for a metal's p."}, "notes": ["Our DFT code projects the states on free atoms' orbitals, made orthogonal by Löwdin's method, and our own script averages over energy, so counts and shares are approximate.", "A shell's centre is the mean energy of the middle 80% of its filled states, over all its element's atoms, and its marks are the means around their 10% and 90% points. Its count includes its share of the bonds, so a formally empty shell has one too.", "In our tests against measurement (in arXiv:1505.05245 and arXiv:2007.11150), r²SCAN put the d states of Zn and Cd 1.6 to 3.2 eV too high.", "Energies are from the Fermi level, and states are counted down to −12 eV, or −17 for Sc 3d and Zn 3d. A shell may have gaps between its marks, so its centre is a mean and needn't be a level. Weight in a distant band can pull a mark far out, and the centre too.", "Densities of states are of both spins, and are converged to about 5%, except beside narrow peaks and in dips. Those at the Fermi level are averaged over about 0.1 eV, so beside a steep edge they take in its tail.", "The d shell of Sc is wide enough to take in part of the neighbours' states, so its weight in the filled states and at the Fermi level can be too high.", "These states are calculated without spin–orbit coupling, which would split Pt 5d."], "caution": "Some of these results are doubtful; see the notes after them.", "values": {"filled_shells": {"Sc 3d": {"electrons_per_atom": 2.1, "centre_eV": -1.97, "lower_mark_eV": -5.5, "upper_mark_eV": -0.3}, "Pt 5d": {"electrons_per_atom": 9.1, "centre_eV": -3.38, "lower_mark_eV": -4.8, "upper_mark_eV": -2.2}, "Zn 3d": {"electrons_per_atom": 9.9, "centre_eV": -7.33, "lower_mark_eV": -7.7, "upper_mark_eV": -6.9}}, "states_at_the_fermi_level_per_eV_per_atom": 0.46, "mean_states_per_eV_per_atom_in_ranges_from_the_fermi_level": {"−1.5 to 0 eV": 0.52, "−0.3 to 0 eV": 0.55, "0 to 0.3 eV": 0.45, "0 to 1.5 eV": 0.61}, "shares_at_the_fermi_level_percent": {"Sc 3d": 54, "Pt 5d": 6, "Zn 3d": 1, "the rest": 40}, "states_at_the_fermi_level_per_eV_per_atom_of_its_element": {"Sc 3d": 0.73, "Pt 5d": 0.16, "Zn 3d": 0.009}}, "structure": {"cell": {"a": 6.167, "b": 8.75, "c": 15.031}, "sites": [["Sc", "8f", 0.25, 0.25, 0.25], ["Sc", "8g", 0.2452, 0, 0], ["Pt", "8i", 0, 0, 0.1644], ["Zn", "8i", 0, 0, 0.3347], ["Zn", "16m", 0, 0.2457, 0.4178]], "relaxed_in": "r²SCAN", "starting_structure": "a calculated one from the Alexandria database"}, "ground_state": {"method": "r²SCAN", "program": "our DFT code", "energy_above_hull_meV_per_atom": 44, "magnetic_order": "none"}, "notes_on_the_results": {"notes": ["Within 1.5 eV of the Fermi level the density of states, per eV and atom and averaged over about 0.1 eV, is highest (0.88) at +1.05 eV. It stays above half of that from +0.28 to +1.48 eV. Within 1.5 eV of the Fermi level it is lowest (0.34) at −1.40 eV.", "The rest of the states lies in shells that aren't named, such as most elements' outer s, or in no orbital, as between the atoms. At the Fermi level it is so large that the named shells are a poor description. Most metals' empty p shells aren't projected on, so their neighbours' counts and shares take in part of that weight."]}, "run_times": {"this_property": ["Our DFT code, r²SCAN single point with density of states (12 atoms, 8×8×8 k-mesh, 14×14×14 k-mesh for the density of states): 52 s on 16 vCPUs (AMD EPYC)."]}}